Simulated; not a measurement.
{"formula": "Ce3CoAlS7", "space_group": "P6_3", "property": "a calculation that gave no result", "of": {"calculation": "piezoelectricity"}, "method": {"name": "piezoelectricity, for the crystal as relaxed in r²SCAN", "program": "dft"}, "notes": ["Perturbation theory here doesn't take r²SCAN with spin. So this calculation moves atoms for the vibrations and the Born charges, and takes the electronic permittivity from HSE06, or failing that from PBEsol. It also repeats the whole in PBEsol, for comparison. But where the gap on the k-mesh is under 0.3 eV, it first relaxes the crystal again, with a U or in PBEsol, and in PBEsol perturbation theory gives everything.", "The remaining notes are on the crystal's structure and ground state.", "r²SCAN leaves the 4f electron of trivalent Ce at the Fermi level, which can make an insulator a metal. A partly filled 4f shell has several states in r²SCAN, and a calculation can end in one that is up to 0.1 eV per atom above the lowest.", "Without a U, r²SCAN can turn an insulating sulfide or selenide with moments into a metal, as r²SCAN did GaV₄S₈ in our tests, though most such metals had no gap in HSE06 either.", "r²SCAN can give a metal moments that are too large, or that the real one lacks, and can choose the wrong order."], "caution": "The crystal's structure or ground state is in some doubt; see the notes after the results.", "structure": {"cell": {"a": 9.958, "c": 6.104}, "sites": [["Ce", "6c", 0.1437, 0.3712, 0], ["Co", "2a", 0, 0, 0.3126], ["Al", "2b", "1/3", "2/3", 0.4259], ["S", "2b", "1/3", "2/3", 0.7898], ["S", "6c", 0.0928, 0.2307, 0.5744], ["S", "6c", 0.0967, 0.5756, 0.2786]], "relaxed_in": "r²SCAN", "starting_structure": "a calculated one from the Open Quantum Materials Database"}, "ground_state": {"method": "r²SCAN", "program": "dft", "energy_above_hull_meV_per_atom": 0, "magnetic_order": "ferromagnetic", "kind_of_order_is_decided_in_this_method": false}, "notes_on_the_results": {"notes": ["Under a small strain the magnetic atoms' orbitals changed their filling, so the response couldn't be followed.", "The remaining notes are on the crystal's structure and ground state.", "The magnetic order is undecided, since the lowest states are too close to rank with confidence."]}, "run_times": {"this_calculation": ["r²SCAN+U single point, with its SCF unconverged (24 atoms, 36 k-points, spin-polarised): 34 min on 4 vCPUs (Intel Xeon).", "r²SCAN+U single point, 2 runs (24 atoms, spin-polarised): 4.8 min (200 k-points) and 5.5 min (36 k-points) on 16 vCPUs.", "r²SCAN+U single point, 10 runs (24 atoms, spin-polarised): from 42 s (12 k-points, light settings) to 12 min (36 k-points) on 4 vCPUs, summing to 56 min.", "r²SCAN+U search for the lowest filling of the orbitals, 2 runs (24 atoms, 12 k-points, spin-polarised, light settings): 97 s to 17 min each on 4 vCPUs (AMD EPYC).", "r²SCAN+U relaxation (24 atoms, 96 k-points, spin-polarised, 8 steps): 11 min on 16 vCPUs (Intel Xeon).", "PBEsol+U single point, with its SCF unconverged (24 atoms, 36 k-points, spin-polarised): 12 min on 4 vCPUs (AMD EPYC).", "PBEsol+U single point, 2 runs (24 atoms, spin-polarised): 2.2 min (96 k-points) and 6.7 min (36 k-points) on 16 vCPUs.", "PBEsol+U single point, 3 runs (24 atoms, spin-polarised): from 45 s (12 k-points, light settings) to 3.4 min (36 k-points) on 4 vCPUs (Intel Xeon), summing to 4.9 min.", "PBEsol+U search for the lowest filling of the orbitals, 2 runs (24 atoms, 12 k-points, spin-polarised, light settings): 72 s to 22 min each on 4 vCPUs.", "PBEsol+U relaxation (24 atoms, 45 k-points, spin-polarised, 8 steps): 8.5 min on 16 vCPUs (Intel Xeon).", "PBEsol+U single point with band energies, 2 runs (24 atoms, 96 k-points, spin-polarised): 58 s (bands at 15 k-points) and 2.6 min (bands at 55 k-points) on 16 vCPUs.", "PBEsol+U DFPT Γ-point phonons, permittivity and Born charges with their ground state (24 atoms, 80 k-points, 288-point k-mesh for the field's response in a reduced basis, spin-polarised): 1.7 h on 32 vCPUs (Intel Xeon).", "PBEsol+U single point with Berry-phase polarisation, 3 runs (24 atoms, 200 k-points, spin-polarised): 3.4 to 6.3 min each on 16 vCPUs, summing to 15 min.", "PBEsol+U single point with Berry-phase polarisation, 2 runs (24 atoms, 200 k-points, spin-polarised): 14 to 20 min each on 32 vCPUs (Intel Xeon).", "Together these used 97 vCPU-hours."]}}